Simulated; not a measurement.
{"formula": "YMn2C2", "space_group": "Fddd", "property": "magnetocrystalline anisotropy and orbital moments", "method": {"name": "r²SCAN with spin–orbit coupling, in the projected form, by second variation, summed by tetrahedra, without the spins' canting", "program": "dft", "known_error": "On 20 ferromagnetic metals in our tests, given their measured structures and orders, it had the measured easy direction for 16 and the anisotropy constant within a factor of two for 10, but another order can reverse its sign. r²SCAN has no unique form for spins that can tilt. On 60 random magnets with small cells, in the DFT code but with smearing, older PAW data and coarser k-meshes, the spin–orbit part in its multicollinear form, which we trust less, differed from the projected form's by a median of 21%, and had the other sign for 6."}, "notes": ["The anisotropy is for 0 K, and includes the dipolar energy. We haven't tested the orbital moments against measurements.", "The remaining notes are on the crystal's structure and ground state.", "r²SCAN can give a metal moments that are too large, or that the real one lacks, and can choose the wrong order."], "values": {"anisotropy_constant_MJ_per_m3": 0.46, "anisotropy_energy_meV_per_magnetic_atom": 0.085, "easy_axis": "b", "hard_axis": "a", "direction_is_clear_of_the_k_point_error": true, "orbital_moments_μB": {"spins along b": {"Mn": 0.004}, "spins along c": {"Mn": 0.006}}}, "structure": {"origin_choice": 2, "cell": {"a": 6.29, "b": 8.584, "c": 8.828}, "sites": [["Y", "8a", 0.125, 0.125, 0.125], ["Mn", "16g", 0.125, 0.125, 0.49], ["C", "16f", 0.125, 0.426, 0.125]], "relaxed_in": "r²SCAN", "starting_structure": "a calculated one from the Open Quantum Materials Database"}, "ground_state": {"method": "r²SCAN", "program": "dft", "energy_above_hull_meV_per_atom": 69, "magnetic_order": "antiferromagnetic"}, "notes_on_the_results": {"notes": ["In the calculated order, spins are opposed in all of the Mn–Mn pairs at 2.38 Å and in all at 2.67 Å. The real crystal's pattern can be another.", "Spin–orbit coupling is added to the collinear state by second variation. In r²SCAN the spin moments within atomic spheres are Mn ±1.89 μB.", "The easiest direction is b. Spins along c cost 0.085 meV per magnetic atom more, and along a, the hardest, 0.101. The barrier between the first two is K = 0.46 MJ/m³, to within about 0.03 from the k-points and how they are summed.", "In meV per magnetic atom, the energy along c less that along b is made of +0.073 from spin–orbit coupling in second variation with smearing, +0.007 from removing the smearing and +0.006 from the dipolar fields between the atoms (without a sample's shape). Half the change in each element's spin–orbit energy is Y +0.013, Mn +0.059, C +0.000. That splits what two elements cause together equally between them, and would add up to the first part if second order were exact.", "Orbital moments are means over a site's atoms, projected on orthogonalised (Löwdin) atomic orbitals, in second variation, and positive where parallel to the atom's spin.", "The dipolar part is summed over the spin density of the run without spin–orbit coupling. It leaves out each atom's field on itself, taking an atom to be all the points that lie nearest to it. With touching spheres as the atoms, it would be +0.008 meV per magnetic atom, in place of +0.006.", "In its projected form, r²SCAN sees the spin density only along the direction that is being tested, so a tilt of the spins away from that direction has no exchange field. Symmetry lets the spins cant when they lie along some of these directions. The projected form leaves out the energy of that canting, which can exceed the whole anisotropy, and reverse its sign.", "The finest k-mesh has 9,261 points. The directions' energies are summed on it by tetrahedra, which have no smearing but converge more slowly with the k-mesh. The density, the spin and orbital moments and the elements' shares have a Gaussian smearing of 0.1 eV. The PAW data and the cutoff, of 528 eV, are the defaults of the DFT code."]}, "run_times": {"this_property": ["r²SCAN single point (10 atoms, 7×7×7 k-mesh, spin-polarised): 60 s on 4 vCPUs (Intel Xeon).", "NumPy and SciPy, dipolar sum over the spin density: 9 s on 4 vCPUs (Intel Xeon).", "r²SCAN single point with force-theorem magnetic anisotropy, continued from the converged state, 2 runs (10 atoms, 7×7×7 k-mesh, spin-polarised): 10 min (14×14×14 k-mesh for the non-self-consistent bands) and 23 min (21×21×21 k-mesh for the non-self-consistent bands) on 4 vCPUs (Intel Xeon).", "Together these used 2.3 vCPU-hours."]}}